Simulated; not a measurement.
{"formula": "Ta4W3Fe", "space_group": "Pmmm", "property": "surface energy and work function", "of": {"face": "(0 1 1)", "terminations": ["TaFe, with TaW at 1.00 Å beneath it as cut", "TaW, with TaW at 1.01 Å and TaW at 2.03 Å beneath it as cut"]}, "method": {"name": "r²SCAN on a slab", "program": "dft", "known_error": "In our r²SCAN tests on four faces of Fe and Ni, work functions were 0.25 to 1.0 eV too low, and Fe's mean surface energy matched measurement; other magnets' are untested."}, "notes": ["The slab was started in the crystal's magnetic order, and no other was tried at the face.", "The surface stress is rough: in our test on one face of a metal, it went from 0.8 to 1.9 N/m with the mesh and the thickness.", "The moments are sizes, for each element's outermost atoms, however deep those lie. Each is within a sphere whose radius is about 0.4 of its atom's shortest bond, so a change in that bond at the face changes the value by that alone.", "The cut breaks 24.8 Ta–W (2.77 to 2.79 Å), 12.4 Ta–Fe (2.70 to 2.77 Å), 12.4 Ta–Ta (3.13 to 3.23 Å), 6.2 W–Fe (3.15 Å) and 6.2 W–W (3.21 Å) bonds per nm², for the two new faces together.", "The slab's two sides differ, so its energy and stress are their means, and any pair of numbers is in the order of the terminations.", "The slab is bare and stoichiometric. A learned potential (PET-OMat) chose its cut and starting positions, from which r²SCAN relaxed it, with its middle held. A reconstruction may have been missed, and no other thickness was tried.", "The values leave out spin–orbit coupling.", "The remaining notes are on the crystal's structure and ground state.", "r²SCAN puts the magnetic metals Cr, Fe and Co too low in energy beside many of their compounds, so one that has been made can seem unstable, most of all where that element is among its competing phases.", "r²SCAN can give a metal moments that are too large, or that the real one lacks, and can choose the wrong order."], "structure": {"cell": {"a": 3.209, "b": 4.514, "c": 8.974}, "sites": [["Ta", "1a", 0, 0, 0], ["Ta", "1c", 0, 0, 0.5], ["Ta", "2r", 0, 0.5, 0.2578], ["W", "1f", 0.5, 0.5, 0], ["W", "2s", 0.5, 0, 0.2544], ["Fe", "1h", 0.5, 0.5, 0.5]], "relaxed_in": "r²SCAN", "starting_structure": "a calculated one from the Alexandria database", "slab": {"atoms": 48, "thickness_A": 12.1, "surface_cell": {"a": 3.21, "b": 20.09, "gamma": 90.0}}}, "values": {"mean_surface_energy_J_per_m2": 3.32, "work_function_eV": [3.95, 3.97], "mean_tensile_surface_stress_averaged_over_directions_N_per_m": 2.4, "outer_atoms_move_out_from_slab_middle_A": [{"Fe": -0.21, "Ta": -0.14}, {"W": -0.17, "Ta": -0.14}], "moment_within_spheres_of_topmost_atoms_μB": [{"Fe": 2.86}, {"Fe": 1.96}], "their_moment_within_spheres_in_the_crystal_μB": [{"Fe": 1.59}, {"Fe": 1.59}]}, "ground_state": {"method": "r²SCAN", "program": "dft", "energy_above_hull_meV_per_atom": 42, "magnetic_order": "antiferromagnetic"}, "notes_on_the_results": {"notes": ["Another cut of this face gives 3.35 J/m², as the mean of its two sides."]}, "run_times": {"this_property": ["The learned potential PET-OMat, first guess at the structure, which DFT may not use (16 atoms): 9 s on 4 vCPUs (Intel Xeon).", "The learned potential PET-OMat, screening and relaxations of candidate slabs, 3 runs (at most 96 atoms): from 33 s (1 face) to 2.2 min (12 faces) on 16 vCPUs, summing to 3.4 min.", "r²SCAN relaxation in a fixed cell, 4 runs (spin-polarised, cell with vacuum): from 35 s (16 atoms, 96 k-points, 5 steps) to 6.3 min (48 atoms, 24 k-points, 9 steps) on 16 vCPUs, summing to 17 min.", "r²SCAN single point, 7 runs (spin-polarised): from 52 s (16 atoms, 867 k-points) to 3.8 min (48 atoms, 68 k-points, cell with vacuum) on 16 vCPUs, summing to 15 min.", "Together these used 9.5 vCPU-hours.", "These runs were for 4 cuts of its faces together."]}}